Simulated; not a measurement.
{"material": "amorphous SiO₂/largely crystalline HfO₂ with an oxide layer of 75% P and 25% Po", "family": "dipole layers between amorphous silica and largely crystalline hafnia", "design": {"dopant": "P", "codopant": "Po", "share": 25}, "added_cations_1e14_per_cm2": {"P": 5.44, "Po": 1.81}, "method": "Learned potentials made this structure. NEP89 quenched the two films, and PET-MAD relaxed them, and then, with every mass set to 25 u, melted the middle of the stack at 5000 K, held it at 3200 K for 4.5 ps, cooled it to 1400 K in 9 ps and then to 100 K, and relaxed it. r²SCAN at 500 eV (PAW, Γ point, dipole correction) then relaxed it for up to 12 steps, towards 0.12 eV/Å. Atoms tagged 0 stayed where the potentials put them, and those tagged 2 moved as one body. The undoped stacks' and crystalline oxides' values were calculated beforehand in the DFT code, with the same PAW files. A threshold shift is the vacuum step of a blank, which is the same stack with a layer of HfO₂, less this stack's. In trials with P alone, no chain of bonds joined the silica to the hafnia in 3 of 16 cells. The shift of such a cell is that of two separate faces with the oxide between them, and not of a bonded gate stack.", "check_against_measurements": "This method missed its check: for six elements, differences between mean shifts were 0.32 V off, where 0.25 was allowed and predicting no change gives 0.44. That supports a large change's direction, and not its size. The other quantities are unchecked. No measured shift was compared for P. No measured shift was compared for Po.", "limits": "There is no silicon channel, gate metal or fixed charge, and the layer was put at the interface by hand. The potentials have no explicit long-range electrostatics. PET-MAD's energies favour large dipoles more than r²SCAN's do, so it probably exaggerates differences between layers. The slab's free faces can set its gap. The melt's height is fixed by an assumed volume for each oxide, which the added thickness mostly repeats.", "note": "This is one small glass. Its step scatters from glass to glass by 0.6 to 1.2 V, depending on the layer, so only the mean of many is a prediction. A state's shares are as the DFT code divides it among the atoms, and another division would give other shares.", "zero_of_the_shifts": "The blank only adds HfO₂ to HfO₂, which should shift nothing, yet its vacuum step lies 0.26 ± 0.05 V from that of the stack with no layer, for an unknown cause. So the zero of these shifts is unsure by about that much, and those from the blank were mostly more negative than the measured ones.", "threshold_shift_of_all_cells_V": {"mean": -1.216, "standard_error": 0.086, "cells": 121, "mean_from_the_stack_with_no_layer": -0.967}, "r2SCAN": {"vacuum_step_hafnia_less_silica_eV": -0.567, "slab_gap_eV": 2.447, "highest_filled_state_shares": {"O": 0.94, "Si": 0.0, "Hf": 0.04, "Po": 0.02, "P": 0.0}, "lowest_empty_state_shares": {"O": 0.46, "Si": 0.02, "Hf": 0.01, "Po": 0.51, "P": 0.0}, "threshold_shift_V": -0.848, "largest_force_left_eV_per_angstrom": 0.096, "dopants": {"P": {"effective_coordination_number": 3.96, "oxygen_bond_angstrom": 1.534, "share_of_its_oxygens_on_Si": 0.21, "share_of_its_oxygens_on_Hf": 0.71}, "Po": {"effective_coordination_number": 3.77, "oxygen_bond_angstrom": 2.077, "share_of_its_oxygens_on_Si": 0.33, "share_of_its_oxygens_on_Hf": 0.44}}, "Si_O_Si_bridges": 41, "oxygens_on_one_Si": 14, "O_O_bonds": 0}, "structure_from_the_learned_potentials": {"cell_angstrom": [10.5, 10.5, 30.0], "elements": "O O O O O Si Si O Si Si Si O Si Si O O O Si O Si Si O O Si Si Si O O O O O Si O O O O O O O O Si O O O Si O O O O O O O O Si O O O Si Si O Si Si Si O Si O Si O O O O O Hf O O O Hf O Hf O O O O O O O Hf O O O Hf Hf O O O O Hf O O O O O O Hf Hf O Hf O Hf O O Hf O O Hf Hf O O Hf O Hf O Hf O Hf O Hf O O Hf O Hf O O Hf O O O O O O O Hf Hf O O O Po O O O O P P O O P O O O O O P Po O O O P O P O", "tags": "101011000000111100101101001100010011001110100001010111001011010010110110211222221212112212212221212111111112222111222112211211122212121221211211111111111111111111111111111", "positions_angstrom": [[9.571, 7.488, 10.561], [6.463, 9.793, 5.194], [5.199, 6.318, 16.97], [7.145, 3.904, 5.575], [6.031, 7.632, 19.208], [9.267, 0.874, 8.918], [5.062, 9.721, 6.032], [4.737, 3.018, 6.118], [2.286, 0.317, 6.112], [1.471, 7.931, 7.38], [6.609, 5.971, 8.467], [3.157, 4.156, 7.848], [3.364, 6.604, 11.118], [9.216, 6.094, 11.362], [1.091, 8.142, 8.94], [2.306, 6.847, 12.276], [5.326, 6.929, 8.092], [5.747, 4.28, 6.31], [8.097, 5.626, 17.473], [3.699, 2.698, 7.308], [0.052, 8.679, 10.069], [6.415, 4.029, 12.118], [3.79, 0.089, 5.476], [3.731, 6.73, 17.485], [8.681, 3.822, 6.143], [6.807, 9.943, 8.461], [9.688, 9.989, 9.662], [5.427, 10.357, 12.718], [4.597, 8.189, 5.922], [6.177, 4.528, 7.86], [0.676, 4.201, 8.487], [3.686, 1.674, 9.892], [8.748, 3.639, 7.762], [8.982, 10.395, 5.255], [10.228, 5.872, 12.576], [6.716, 5.724, 9.999], [1.889, 9.407, 6.823], [8.011, 6.479, 7.746], [9.706, 2.243, 9.688], [7.651, 0.834, 8.736], [2.214, 4.246, 9.167], [4.516, 2.015, 8.526], [7.739, 6.261, 12.104], [9.978, 0.842, 7.471], [9.97, 1.032, 5.855], [5.452, 10.163, 7.571], [8.366, 7.775, 5.432], [2.578, 2.877, 10.055], [2.732, 6.909, 7.128], [1.076, 9.183, 11.221], [0.962, 0.732, 5.247], [3.053, 9.767, 12.615], [2.948, 0.22, 10.075], [2.658, 9.426, 11.034], [9.45, 2.54, 5.496], [2.49, 1.681, 6.985], [4.846, 6.124, 11.672], [7.912, 9.303, 5.773], [6.03, 0.416, 11.235], [6.268, 9.775, 10.067], [9.066, 6.73, 6.487], [6.372, 5.56, 11.555], [4.341, 6.862, 6.783], [4.889, 5.607, 5.878], [2.483, 1.93, 15.057], [9.337, 5.275, 5.805], [9.702, 3.772, 9.09], [7.362, 1.195, 11.756], [0.046, 7.358, 6.817], [2.698, 5.537, 10.039], [9.3, 4.84, 10.266], [7.828, 9.237, 7.407], [9.665, 9.291, 23.266], [9.385, 2.37, 21.086], [0.953, 4.938, 15.199], [0.278, 0.542, 22.987], [6.996, 7.541, 24.357], [5.845, 2.291, 24.796], [4.406, 2.289, 23.277], [3.037, 9.283, 24.739], [6.779, 9.659, 20.917], [0.593, 5.792, 24.802], [0.994, 2.072, 14.556], [5.846, 5.795, 24.796], [1.643, 6.013, 21.189], [0.312, 8.984, 17.278], [6.997, 4.042, 24.362], [3.036, 5.786, 24.75], [6.67, 3.774, 18.413], [0.278, 4.04, 22.99], [9.662, 2.292, 23.269], [7.474, 7.822, 20.668], [3.0, 0.54, 22.791], [5.525, 4.039, 22.981], [3.037, 2.282, 24.755], [6.109, 9.738, 17.011], [9.664, 5.792, 23.265], [9.743, 0.432, 19.288], [0.593, 2.289, 24.806], [2.732, 5.533, 16.865], [4.132, 2.258, 21.086], [6.78, 2.33, 20.664], [8.524, 8.104, 18.953], [1.126, 6.506, 13.797], [7.888, 4.053, 20.724], [1.022, 4.343, 19.64], [4.037, 10.165, 16.99], [5.527, 7.538, 22.971], [4.408, 5.788, 23.276], [3.003, 7.527, 22.791], [8.284, 2.295, 24.734], [3.119, 7.54, 20.693], [3.054, 5.748, 14.402], [7.107, 5.788, 20.861], [1.745, 7.537, 24.376], [1.744, 4.036, 24.382], [8.253, 4.041, 22.777], [8.834, 2.629, 13.821], [9.772, 1.811, 15.62], [8.253, 0.546, 22.777], [6.994, 0.542, 24.36], [4.149, 5.73, 21.218], [10.376, 8.946, 19.249], [8.284, 9.292, 24.727], [0.045, 2.313, 19.247], [0.184, 2.176, 17.302], [8.098, 0.545, 20.632], [3.001, 4.029, 22.798], [0.594, 9.289, 24.803], [4.41, 9.288, 23.268], [3.581, 1.39, 13.821], [1.746, 0.537, 24.378], [4.915, 1.562, 10.951], [0.281, 7.542, 22.982], [3.038, 4.13, 20.589], [5.845, 9.291, 24.79], [8.285, 5.795, 24.729], [9.358, 9.205, 21.124], [8.255, 7.539, 22.775], [1.773, 9.197, 20.142], [4.118, 9.219, 21.188], [5.523, 0.541, 22.975], [5.33, 2.275, 19.172], [2.984, 0.398, 20.631], [0.349, 6.838, 19.248], [4.077, 0.528, 18.923], [4.316, 9.738, 14.847], [6.966, 2.486, 13.365], [9.004, 3.814, 18.901], [8.362, 3.348, 16.474], [9.695, 5.486, 21.033], [10.162, 10.351, 15.318], [0.488, 5.7, 20.215], [6.772, 0.65, 17.134], [7.18, 0.902, 18.601], [0.64, 8.088, 14.914], [7.995, 4.121, 17.707], [3.26, 6.586, 19.005], [2.72, 0.923, 16.271], [1.719, 1.885, 20.186], [4.029, 3.71, 18.987], [3.517, 8.143, 10.511], [10.17, 8.904, 15.856], [6.96, 7.451, 17.429], [3.448, 8.309, 17.138], [3.051, 3.438, 15.484], [7.841, 0.838, 16.099], [2.462, 4.884, 15.501], [5.499, 1.548, 16.985], [4.085, 10.424, 13.548], [8.822, 8.254, 15.881]]}, "structure_after_r2SCAN": {"cell_angstrom": [10.5, 10.5, 30.0], "elements": "O O O O O Si Si O Si Si Si O Si Si O O O Si O Si Si O O Si Si Si O O O O O Si O O O O O O O O Si O O O Si O O O O O O O O Si O O O Si Si O Si Si Si O Si O Si O O O O O Hf O O O Hf O Hf O O O O O O O Hf O O O Hf Hf O O O O Hf O O O O O O Hf Hf O Hf O Hf O O Hf O O Hf Hf O O Hf O Hf O Hf O Hf O Hf O O Hf O Hf O O Hf O O O O O O O Hf Hf O O O Po O O O O P P O O P O O O O O P Po O O O P O P O", "tags": "101011000000111100101101001100010011001110100001010111001011010010110110211222221212112212212221212111111112222111222112211211122212121221211211111111111111111111111111111", "positions_angstrom": [[9.622, 7.471, 10.587], [6.463, 9.793, 5.194], [5.585, 5.859, 16.535], [7.145, 3.904, 5.575], [6.506, 6.868, 18.985], [9.277, 0.86, 8.926], [5.062, 9.721, 6.032], [4.737, 3.018, 6.118], [2.286, 0.317, 6.112], [1.471, 7.931, 7.38], [6.609, 5.971, 8.467], [3.157, 4.156, 7.848], [3.448, 6.513, 11.097], [9.246, 6.052, 11.318], [1.097, 8.139, 8.935], [2.432, 6.757, 12.29], [5.326, 6.929, 8.092], [5.747, 4.28, 6.31], [8.45, 4.945, 17.266], [3.699, 2.698, 7.308], [0.081, 8.672, 10.087], [6.584, 3.967, 12.138], [3.79, 0.089, 5.476], [4.141, 6.211, 17.136], [8.681, 3.822, 6.143], [6.807, 9.943, 8.461], [9.707, 9.977, 9.673], [5.659, 10.152, 12.599], [4.597, 8.189, 5.922], [6.177, 4.528, 7.86], [0.676, 4.201, 8.487], [3.685, 1.596, 9.868], [8.748, 3.639, 7.762], [8.982, 10.395, 5.255], [10.296, 5.649, 12.451], [6.751, 5.7, 9.99], [1.889, 9.407, 6.823], [8.011, 6.479, 7.746], [9.721, 2.232, 9.682], [7.657, 0.833, 8.737], [2.214, 4.188, 9.167], [4.516, 2.015, 8.526], [7.798, 6.248, 12.09], [9.978, 0.842, 7.471], [9.97, 1.032, 5.855], [5.452, 10.163, 7.571], [8.366, 7.775, 5.432], [2.564, 2.793, 10.02], [2.732, 6.909, 7.128], [1.143, 9.145, 11.212], [0.962, 0.732, 5.247], [3.246, 9.632, 12.472], [2.976, 0.119, 9.967], [2.722, 9.324, 10.941], [9.45, 2.54, 5.496], [2.49, 1.681, 6.985], [4.922, 6.04, 11.657], [7.912, 9.303, 5.773], [6.107, 0.369, 11.166], [6.32, 9.697, 10.028], [9.066, 6.73, 6.487], [6.454, 5.488, 11.556], [4.341, 6.862, 6.783], [4.889, 5.607, 5.878], [2.718, 1.426, 15.013], [9.337, 5.275, 5.805], [9.706, 3.752, 9.074], [7.417, 1.203, 11.632], [0.046, 7.358, 6.817], [2.729, 5.447, 10.057], [9.264, 4.835, 10.198], [7.828, 9.237, 7.407], [10.182, 8.477, 23.002], [9.879, 1.609, 20.809], [1.102, 4.44, 15.112], [0.795, -0.273, 22.722], [7.514, 6.726, 24.092], [6.362, 1.477, 24.532], [4.923, 1.475, 23.012], [3.554, 8.468, 24.474], [7.285, 8.865, 20.656], [1.11, 4.977, 24.538], [1.292, 1.554, 14.344], [6.363, 4.98, 24.532], [2.151, 5.226, 20.863], [0.701, 8.427, 17.068], [7.515, 3.227, 24.098], [3.553, 4.971, 24.486], [7.091, 3.076, 18.275], [0.796, 3.225, 22.725], [10.18, 1.477, 23.004], [7.987, 7.029, 20.423], [3.517, -0.275, 22.527], [6.043, 3.225, 22.716], [3.554, 1.467, 24.491], [6.472, 9.055, 16.703], [10.181, 4.977, 23.0], [10.196, -0.335, 19.074], [1.111, 1.474, 24.542], [3.034, 5.197, 16.448], [4.618, 1.47, 20.826], [7.271, 1.52, 20.429], [9.005, 7.35, 18.698], [1.278, 5.998, 13.655], [8.363, 3.274, 20.479], [1.489, 3.55, 19.346], [4.387, 9.606, 16.744], [6.044, 6.723, 22.706], [4.926, 4.973, 23.011], [3.52, 6.713, 22.526], [8.802, 1.48, 24.47], [3.676, 6.733, 20.418], [3.141, 4.918, 13.959], [7.593, 5.005, 20.626], [2.263, 6.722, 24.111], [2.261, 3.222, 24.118], [8.77, 3.227, 22.513], [9.123, 2.3, 13.587], [10.042, 1.259, 15.359], [8.77, -0.269, 22.512], [7.511, -0.273, 24.095], [4.632, 4.907, 20.929], [10.852, 8.176, 19.038], [8.802, 8.477, 24.462], [0.495, 1.543, 18.998], [0.467, 1.492, 17.032], [8.555, -0.216, 20.384], [3.518, 3.214, 22.534], [1.112, 8.474, 24.539], [4.927, 8.473, 23.004], [3.925, 1.069, 13.835], [2.263, -0.277, 24.113], [4.905, 1.438, 10.938], [0.798, 6.727, 22.717], [3.484, 3.315, 20.352], [6.363, 8.477, 24.525], [8.802, 4.981, 24.464], [9.87, 8.38, 20.876], [8.773, 6.725, 22.51], [2.258, 8.401, 19.904], [4.622, 8.432, 20.917], [6.041, -0.273, 22.71], [5.769, 1.515, 18.965], [3.437, -0.424, 20.396], [0.807, 6.047, 18.941], [4.54, -0.214, 18.701], [4.569, 9.264, 14.611], [7.226, 2.385, 13.304], [9.446, 3.1, 18.632], [8.632, 2.704, 16.234], [10.204, 4.694, 20.762], [10.511, 9.811, 15.102], [0.976, 4.918, 19.914], [7.137, -0.036, 16.822], [7.619, 0.182, 18.268], [1.003, 7.579, 14.75], [8.377, 3.45, 17.515], [3.8, 5.934, 18.664], [2.979, 0.359, 16.166], [2.186, 1.081, 19.897], [4.446, 2.924, 18.732], [3.546, 8.021, 10.413], [10.528, 8.39, 15.676], [7.39, 6.807, 17.198], [3.782, 7.78, 16.885], [3.19, 2.917, 15.542], [8.126, 0.222, 15.722], [2.625, 4.329, 15.263], [5.864, 0.881, 16.73], [4.337, 10.125, 13.425], [9.182, 7.733, 15.698]]}, "run_times": ["melt and quench of 2 cells with the learned potential PET-MAD, 64 runs (171 atoms): 2,550 to 6,141 s each on 4 vCPUs (AMD EPYC, Intel Xeon).", "r²SCAN relaxation, 126 runs (171 atoms): 370 to 3,231 s each on 16 vCPUs (AMD EPYC, Intel Xeon).", "HSE06 single point, 4 runs (171 atoms): 713 to 1,000 s each on 16 vCPUs (AMD EPYC)."]}